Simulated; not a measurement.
{"formula": "La3Pt4Si4", "space_group": "Immm", "property": "optical response and colour of a metal", "method": {"name": "r²SCAN", "program": "dft", "known_error": "In our tests on 21 metals, its reflectance near 633 nm missed the measured one by 4 percentage points in the median, but by 19 to 28 in copper, TiN and AuAl₂, and in an earlier test by 38 in VN."}, "notes": ["The spectrum is that of independent particles, without local fields or spin–orbit coupling. The free electrons' damping isn't calculated, but taken as 0.1 eV. The transitions between bands are smeared by 0.1 eV, and their lifetimes, which would smooth peaks and dips, are left out.", "A reflectance is a flat surface's at normal incidence, and the colour is that of its mirror reflection in daylight. They and ε are means over polarisations. The film is free-standing and has that mean ε, and the sunlight is AM1.5G. The sphere is far smaller than the wavelength, and a value for a range is a mean over photon energy.", "r²SCAN misplaces the f levels of La, so the transitions from or to them are unreliable.", "The lowest plasmon is taken as the first energy at which ε₁ rises through zero with an ε₂ under 2, or under 5 if that zero is sharp. The strongest peak of energy loss can lie far higher. Over 8 eV ε₁ often grazes zero, so the plasmon can be many eV wide, and another zero could have counted. Its energy hasn't been tested against measurement."], "values": {"unscreened_plasma_energy_of_free_electrons_eV": 3.65, "least_unscreened_plasma_energy_over_polarisations_eV": 3.01, "polarisation_of_plasmon_and_onset": "along b", "lowest_plasmon_eV": 13.98, "interband_onset_eV": null, "reflectance_percent": {"450 nm": 36, "550 nm": 38, "633 nm": 47, "650 nm": 48}, "permittivity_at_633_nm": {"ε1": -1.3, "ε2": 11}, "interband_ε2": {"0.5 eV": 68, "0.75 eV": 40, "1 eV": 24, "1.25 eV": 20, "1.5 eV": 15, "2 eV": 10, "3 eV": 9.4, "5 eV": 8.2}, "plasmonic_quality_−ε1/ε2_at_633_nm": 0.12, "colour_CIELAB": {"L*": 69, "a*": 8, "b*": 5, "C*": 9}, "sunlight_absorbed_by_an_opaque_piece_percent": 47, "daylight_through_a_10_nm_film_percent": 44, "width_of_hyperbolic_range_eV": 0.0, "absorption_of_a_small_sphere_in_water_um2_per_um3": {"400 to 700 nm": 20, "700 to 1350 nm": 8.5}, "mean_interband_ε2_from_800_to_2500_nm": 30}, "structure": {"cell": {"a": 4.269, "b": 4.318, "c": 24.384}, "sites": [["La", "2a", 0, 0, 0], ["La", "4j", 0.5, 0, 0.1464], ["Pt", "4i", 0, 0, 0.2467], ["Pt", "4j", 0.5, 0, 0.4016], ["Si", "4i", 0, 0, 0.4503], ["Si", "4j", 0.5, 0, 0.3021]], "relaxed_in": "r²SCAN", "starting_structure": "a calculated one from the Alexandria database"}, "ground_state": {"method": "r²SCAN", "program": "dft", "energy_above_hull_meV_per_atom": 21, "magnetic_order": "none"}, "notes_on_the_results": {"notes": ["The free electrons' plasma energy is 3.65 eV (3.9 along a, 4.0 along b and 3.0 along c). The plasmon is given for light polarised along b, where the crystal conducts best. That polarisation's ε₁ first rises through zero at 1.70 eV, but with an ε₂ of 7.2 that is too damped to count as a plasmon. The lowest zero that is sharp, or has little loss, is the plasmon at 13.98 eV.", "Up to 8 eV, the mean ε₂ of the transitions between bands has a local peak of 10 at 4.2 eV. For light polarised along b, the ε₂ of the transitions between bands is already over 1 at 0.3 eV, the lowest energy that is looked at, so no onset is given. A clear window, in which it stays under 1 just above the plasmon, is looked for only where the plasmon lies under 5 eV.", "At 633 nm, by axis, ε is −0.03 + 12i along a, 2.9 + 9.4i along b and −6.8 + 11i along c. Depending on the polarisation, it reflects 45% along a, 36% along b and 60% along c, a contrast of 23 points by the unrounded values.", "Between 0.5 and 5 eV, a small sphere of it in water absorbs with its most prominent peak at 2.24 eV, where its cross-section for each volume is 23 μm² per μm³ and ε is −1.9 + 7.6i for the polarisation that absorbs most. By 5 eV that cross-section has risen further, to 47. The sphere's plasmon needs ε₁ near −3.5 and a small ε₂.", "From 1.71 eV to 2.35 eV, ε₁ is negative for one polarisation and positive for another, and that is the widest of several such stretches. But to count as hyperbolic it has to be larger in size than ε₂ in both, and no such range is 0.05 eV wide. Within that stretch it comes nearest at 1.88 eV, where ε is −0.64 + 13i along a, 3.0 + 8.6i along b and −8.0 + 13i along c."]}, "run_times": {"this_property": ["r²SCAN single point with independent-particle optics (11 atoms, 280 k-points, 185 bands, k·p interpolation between the k-points): 4.1 min on 4 vCPUs (AMD EPYC)."]}}